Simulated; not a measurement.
{"formula": "CaLuAgS3", "space_group": "C2/m", "property": "orbital make-up of the electronic states", "method": {"name": "r²SCAN, with Löwdin's projections of the states", "program": "our DFT code", "known_error": "In our tests on 61 crystals, our DFT code and VASP agreed within 0.05 eV on a centre and 1 point on a share nine times in ten, but another choice of orbitals often changes a share by 10 to 60% of itself, and typically moves a centre by 0.1 eV, or by 0.3 for an early metal's d and 0.7 for a metal's p."}, "notes": ["Our DFT code projects the states on free atoms' orbitals, made orthogonal by Löwdin's method, and our own script averages over energy, so counts and shares are approximate.", "A shell's centre is the mean energy of the middle 80% of its filled states, over all its element's atoms, and its marks are the means around their 10% and 90% points. Its count includes its share of the bonds, so a formally empty shell has one too.", "Energies are from the valence-band top, and states are counted down to −12 eV, or −17 for Lu 5d and S 3p. A shell may have gaps between its marks, so its centre is a mean and needn't be a level. Weight in a distant band can pull a mark far out, and the centre too.", "The shares of the highest filled and the lowest empty state are means over any states that are degenerate with them. Those within 0.3 eV can differ, since a flatter band nearby can outweigh that state.", "The rest of the states lies in shells that aren't named, such as most elements' outer s, or in no orbital, as between the atoms. Most metals' empty p shells aren't projected on, so their neighbours' counts and shares take in part of that weight.", "The empty d shell of Ca is projected on for the shares, and not for the counts.", "The d shells of Ca and Lu are wide enough to take in part of the neighbours' states, so their weight in the filled states can be too high.", "r²SCAN puts Lu's filled 4f levels too high, so their centre is too shallow.", "These states are calculated without spin–orbit coupling, which would split Lu 4f.", "The remaining notes are on the crystal's structure and ground state.", "r²SCAN puts Cu's and Ag's filled d levels too high, so such a compound's gap is typically 0.6 to 1.1 eV too narrow, and can close."], "values": {"filled_shells": {"Ag 4d": {"electrons_per_atom": 9.8, "centre_eV": -3.84, "lower_mark_eV": -5.2, "upper_mark_eV": -1.8}, "Lu 5d": {"electrons_per_atom": 1.9, "centre_eV": null, "lower_mark_eV": null, "upper_mark_eV": -2.1}, "Lu 4f": {"electrons_per_atom": 14.0, "centre_eV": -4.91, "lower_mark_eV": -5.0, "upper_mark_eV": -4.8}, "S 3p": {"electrons_per_atom": 5.0, "centre_eV": -3.09, "lower_mark_eV": -5.1, "upper_mark_eV": -1.2}}, "shares_within_0.3_eV_of_the_valence_band_top_percent": {"S 3p": 62, "Ag 4d": 30, "Lu 5d": 4, "Ca 3d": 2, "the rest": 2}, "shares_within_0.3_eV_of_the_conduction_band_bottom_percent": {"Lu 5d": 50, "Ca 3d": 32, "S 3p": 5, "Ag 4d": 1, "the rest": 12}, "shares_of_the_highest_filled_state_percent": {"S 3p": 64, "Ag 4d": 30, "Lu 5d": 3, "Ca 3d": 2, "the rest": 1}, "shares_of_the_lowest_empty_state_percent": {"Lu 5d": 50, "Ca 3d": 34, "S 3p": 3, "Ag 4d": 1, "the rest": 12}}, "structure": {"cell": {"a": 16.907, "b": 3.833, "c": 8.185, "beta": 103.85}, "sites": [["Ag", "4i", 0.0245, 0, 0.7153], ["Ca", "4i", 0.3678, 0, 0.9279], ["Lu", "4i", 0.3344, 0, 0.411], ["S", "2a", 0, 0, 0], ["S", "2d", 0, 0.5, 0.5], ["S", "4i", 0.1716, 0, 0.3588], ["S", "4i", 0.1842, 0, 0.8262]], "relaxed_in": "r²SCAN", "starting_structure": "a calculated one from the Open Quantum Materials Database"}, "ground_state": {"method": "r²SCAN", "program": "our DFT code", "energy_above_hull_meV_per_atom": 43, "magnetic_order": "none"}, "notes_on_the_results": {"notes": ["Part of Lu 5d lies far down, among the s bands, which pull its lower mark down to −12.8 eV, and can pull its centre too, which comes out at −4.84 eV, so neither is given as a value."]}, "run_times": {"this_property": ["Our DFT code, r²SCAN single point with density of states, 2 runs (12 atoms, 196 k-points, 1,575-point k-mesh for the density of states): 76 to 87 s each on 16 vCPUs (Intel Xeon).", "Of these, the runs added for the analysis of the shells (methods run: r²SCAN) used 20 vCPU-minutes.", "Of these, the runs added for the analysis of the band edges (methods run: r²SCAN) used 23 vCPU-minutes.", "A calculation may also rest on runs that weren't added for it."]}}